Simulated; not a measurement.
{"formula": "C16H14N2O2S", "space_group": "P-1", "property": "relaxed structure and formation energy", "method": {"name": "r²SCAN+rVV10", "program": "dft", "known_error": "On molecular and organic crystals with hydrogen in our tests, none with a Hubbard U, it put 14 formation energies 0.1 eV per atom below their measured enthalpies, and made volumes 5% too small, on average. Its competing phases and elements may have used any of our builds. Put on one zero, their energies agreed within 0.13 meV per atom in nine of ten, but about one magnetic run in fifty ended in another state."}, "notes": ["The hull is built from a list of measured and predicted phases of these elements, in the same method. Most of those were relaxed by a learned potential and then loosely by DFT, which in a few left the potential's cell as it was.", "The formation energy leaves out zero-point energy, which matters with so much hydrogen.", "The cohesive energy is relative to free atoms, and not to free molecules.", "An organic compound can lie far above the hull and still keep, since its bonds change only over high barriers.", "The groups are judged by their atoms' distances, and leave out bonds to metals.", "A label such as C1 counts that element's sites, in the structure's order.", "The formation energy is relative to graphite, H₂ molecules, O₂ molecules, N₂ molecules and orthorhombic S₈.", "Our list of phases has no other structure of this formula, so none was compared.", "In a crystal of molecules, the gap in r²SCAN+rVV10 was typically 35 to 45% narrower than by G₀W₀ in our tests."], "values": {"formation_energy_eV_per_atom": -0.11, "energy_above_hull_meV_per_atom": 210, "cohesive_energy_eV_per_atom": 5.09, "band_gap_eV": 2.84, "gap_is_direct": false, "least_direct_gap_eV": 2.91, "density_g_per_cm3": 1.47, "volume_Å3_per_atom": 9.64, "magnetic_order": "none", "covalent_groups_of_non_metals_per_formula_unit": {"C16H14N2O2S": 1}, "dimensions_of_bonding": 0, "is_polar": false, "nearest_neighbours_Å": {"C–H": 1.08, "C–O": 1.23, "C–N": 1.33, "C–C": 1.36, "C–S": 1.75}, "neighbours": {"C1, C5, C8, C11 and C15": "1 H at 1.08 Å and 2 C at 1.38 to 1.40 Å (C–C–C 118 to 121°)", "C2 and C3": "1 N at 1.34 Å and 2 C at 1.39 to 1.49 Å", "C4": "2 N at 1.33 Å (128° apart) and 1 S at 1.77 Å", "C6, C7 and C12": "3 H at 1.09 to 1.10 Å and 1 C at 1.48 to 1.49 Å", "C9, C10 and C16": "1 O at 1.23 to 1.36 Å and 2 C at 1.36 to 1.48 Å", "C13": "3 C (1 at 1.39, 1 at 1.40 and 1 at 1.46 Å)", "C14": "2 C at 1.36 and 1.46 Å (122° apart) and 1 S at 1.75 Å", "H1, H2, H3, H4, H5, H6, H7, H8, H9, H10, H11, H12, H13 and H14": "1 C at 1.08 to 1.10 Å", "O1": "2 C at 1.35 and 1.36 Å (120° apart)", "O2": "1 C at 1.23 Å", "N1 and N2": "2 C at 1.33 to 1.34 Å (116° apart)", "S": "2 C at 1.75 and 1.77 Å (103° apart)"}, "lowest_mixture_of_other_formulas": [{"formula": "C", "share_of_atoms": 0.443}, {"formula": "(NH4)2S", "space_group": "Fm-3m", "share_of_atoms": 0.314, "formation_energy_eV_per_atom": -0.377, "structure_is_from": "OQMD"}, {"formula": "H2O", "space_group": "R-3", "share_of_atoms": 0.171, "formation_energy_eV_per_atom": -1.067, "structure_is_from": "the Materials Project"}, {"formula": "CH4", "space_group": "I-43m", "share_of_atoms": 0.071, "formation_energy_eV_per_atom": -0.258, "structure_is_from": "the Materials Project"}], "energy_above_that_mixture_meV_per_atom": 210}, "structure": {"cell": {"a": 6.841, "b": 10.073, "c": 10.695, "alpha": 112.44, "beta": 88.73, "gamma": 97.54}, "sites": [["C", "2i", 0.0487, 0.2041, 0.4863], ["C", "2i", 0.0972, 0.0719, 0.3943], ["C", "2i", 0.1246, 0.7499, 0.5366], ["C", "2i", 0.1845, 0.9557, 0.7252], ["C", "2i", 0.195, 0.6565, 0.0926], ["C", "2i", 0.1926, 0.6126, 0.4427], ["C", "2i", 0.2056, 0.2244, 0.1566], ["C", "2i", 0.2125, 0.7427, 0.0177], ["C", "2i", 0.2343, 0.5142, 0.0311], ["C", "2i", 0.2393, 0.2921, 0.0555], ["C", "2i", 0.2689, 0.6876, 0.8827], ["C", "2i", 0.2861, 0.0211, 0.4105], ["C", "2i", 0.2893, 0.4561, 0.8966], ["C", "2i", 0.2927, 0.2261, 0.9248], ["C", "2i", 0.3068, 0.5459, 0.823], ["C", "2i", 0.3292, 0.3056, 0.8361], ["H", "2i", 0.1045, 0.2816, 0.2322], ["H", "2i", 0.0801, 0.5477, 0.3654], ["H", "2i", 0.1454, 0.2669, 0.5735], ["H", "2i", 0.1503, 0.6972, 0.1969], ["H", "2i", 0.1461, 0.1105, 0.1075], ["H", "2i", 0.1812, 0.8535, 0.0655], ["H", "2i", 0.2325, 0.5489, 0.4989], ["H", "2i", 0.2882, 0.9074, 0.3473], ["H", "2i", 0.2826, 0.7552, 0.8242], ["H", "2i", 0.316, 0.0418, 0.5165], ["H", "2i", 0.3253, 0.6382, 0.3926], ["H", "2i", 0.3443, 0.2298, 0.2086], ["H", "2i", 0.3525, 0.5009, 0.7191], ["H", "2i", 0.4085, 0.0837, 0.3808], ["O", "2i", 0.215, 0.4333, 0.1091], ["O", "2i", 0.3888, 0.2526, 0.7202], ["N", "2i", 0.0222, 0.0099, 0.7129], ["N", "2i", 0.2428, 0.8309, 0.6448], ["S", "2i", 0.348, 0.048, 0.8671]], "relaxed_in": "r²SCAN+rVV10", "before_relaxation": {"source": "a measured one from the Crystallography Open Database", "space_group": "P-1", "cell": {"a": 7.051, "b": 10.295, "c": 11.004, "alpha": 113.25, "beta": 91.84, "gamma": 92.22}, "sites": [["C", "2i", 0.032, 0.2025, 0.4763], ["C", "2i", 0.0856, 0.0724, 0.3874], ["C", "2i", 0.1383, 0.7488, 0.5457], ["C", "2i", 0.1905, 0.949, 0.7297], ["C", "2i", 0.2002, 0.6449, 0.091], ["C", "2i", 0.2106, 0.6105, 0.4541], ["C", "2i", 0.2141, 0.2203, 0.1514], ["C", "2i", 0.2191, 0.7271, 0.0217], ["C", "2i", 0.2342, 0.5014, 0.03], ["C", "2i", 0.2405, 0.282, 0.0515], ["C", "2i", 0.2699, 0.6699, 0.8898], ["C", "2i", 0.2726, 0.0154, 0.4035], ["C", "2i", 0.2832, 0.4402, 0.8988], ["C", "2i", 0.2898, 0.2147, 0.9248], ["C", "2i", 0.3013, 0.5282, 0.8304], ["C", "2i", 0.318, 0.2893, 0.8387], ["H", "2i", 0.1095, 0.2622, 0.2041], ["H", "2i", 0.1097, 0.5555, 0.3924], ["H", "2i", 0.1108, 0.256, 0.5501], ["H", "2i", 0.1648, 0.6835, 0.1783], ["H", "2i", 0.188, 0.1199, 0.1072], ["H", "2i", 0.1981, 0.8231, 0.0622], ["H", "2i", 0.2549, 0.5592, 0.5048], ["H", "2i", 0.2596, 0.9139, 0.3691], ["H", "2i", 0.2823, 0.7273, 0.8428], ["H", "2i", 0.312, 0.0518, 0.4958], ["H", "2i", 0.3133, 0.6284, 0.4066], ["H", "2i", 0.3277, 0.239, 0.2074], ["H", "2i", 0.3353, 0.4903, 0.7427], ["H", "2i", 0.3659, 0.044, 0.3561], ["O", "2i", 0.2144, 0.4229, 0.1046], ["O", "2i", 0.3674, 0.2321, 0.7246], ["N", "2i", 0.0292, 0.0055, 0.7183], ["N", "2i", 0.2527, 0.8246, 0.6512], ["S", "2i", 0.3511, 0.0367, 0.8687]]}}, "measured": ["Measured at 292 K: a = 7.051 Å, b = 10.295 Å, c = 11.004 Å, α = 113.25°, β = 91.84° and γ = 92.22° (Acta Crystallographica E, 2005; COD 2206426). The relaxed volume is 7.8% smaller. In the measured cell, the relaxed fractional coordinates put every atom but H within 0.28 Å of its measured place, and every H within 0.48 Å. A measured place of H is often rough, above all where it was found with X-rays, which hardly see H and put it too near the atom that it is bonded to."], "notes_on_the_results": {"notes": ["DFT reaches this structure both by itself and after a learned potential has taken the relaxation's first steps. No distortion of lower symmetry was looked for, except any that an order of spins or orbitals brings, so the crystal may be unstable against one.", "Its volume ends 8% smaller than in the measured structure from which it began. The calculation leaves out thermal and zero-point expansion.", "The strongest bonds, judged by their lengths, form separate C₁₆H₁₄O₂N₂S groups, and the shortest contact between those is H–H at 2.22 Å. Between atoms other than H it is C–C at 3.15 Å.", "No moments survive from a start with parallel spins.", "The band gap is indirect, from a point near k = (0.44, 0, −0.33) to Γ. The least direct gap lies at a point near k = (−0.17, 0.08, 0.13). Here k is in the reciprocal axes of the conventional cell."]}, "run_times": {"relaxation_and_ground_state": ["The learned potential PET-MAD, first guess at the structure, which DFT may not use (70 atoms): 60 s on 4 vCPUs (AMD EPYC).", "r²SCAN+rVV10 single point, 2 runs (70 atoms, spin-polarised): 15 s (12 k-points) and 17 s (18 k-points) on 16 vCPUs (AMD EPYC).", "r²SCAN+rVV10 relaxation, 5 runs (70 atoms): from 8 s (12 k-points, 2 steps) to 60 s (18 k-points, 18 steps) on 16 vCPUs, summing to 2.4 min.", "r²SCAN+rVV10 single point with band energies, 2 runs (70 atoms, 18 k-points): 21 s (bands at 45 k-points) and 22 s (bands at 77 k-points) on 16 vCPUs.", "Together these used 62 vCPU-minutes."]}}